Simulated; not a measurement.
{"formula": "C8H24InPSi2", "space_group": "P-1", "property": "band gap", "method": {"name": "HSE06, without phonons or spin–orbit coupling, but for the values that name the coupling", "program": "dft", "known_error": "In our tests on crystals of molecules or rare-gas atoms, HSE06's gap was 2 to 4.6 eV narrower than our G₀W₀'s and 3.8 narrower than one measured band gap, though 0.3 above one edge of absorption."}, "notes": ["Coordinates of k are in the reciprocal axes of the conventional cell."], "structure": {"cell": {"a": 9.098, "b": 9.261, "c": 9.454, "alpha": 77.65, "beta": 83.03, "gamma": 65.6}, "sites": [["In", "2i", 0.0471, 0.1569, 0.0701], ["Si", "2i", 0.1862, 0.1203, 0.6519], ["Si", "2i", 0.2479, 0.6872, 0.2508], ["C", "2i", 0.117, 0.1587, 0.4632], ["C", "2i", 0.133, 0.6214, 0.8672], ["C", "2i", 0.2502, 0.2833, 0.6695], ["C", "2i", 0.2258, 0.4902, 0.2926], ["C", "2i", 0.2993, 0.1178, 0.0788], ["C", "2i", 0.318, 0.7205, 0.4147], ["C", "2i", 0.3619, 0.9213, 0.6902], ["C", "2i", 0.4003, 0.6863, 0.0991], ["P", "2i", 0.0103, 0.887, 0.1809], ["H", "2i", 0.0187, 0.2774, 0.4371], ["H", "2i", 0.0757, 0.0687, 0.4462], ["H", "2i", 0.0681, 0.557, 0.837], ["H", "2i", 0.1516, 0.4025, 0.6496], ["H", "2i", 0.2099, 0.5437, 0.9565], ["H", "2i", 0.1464, 0.4838, 0.3879], ["H", "2i", 0.1759, 0.4708, 0.2024], ["H", "2i", 0.2165, 0.1569, 0.3849], ["H", "2i", 0.2352, 0.7193, 0.5083], ["H", "2i", 0.21, 0.6438, 0.7748], ["H", "2i", 0.2934, 0.2656, 0.7773], ["H", "2i", 0.3067, 0.2327, 0.078], ["H", "2i", 0.3529, 0.0348, 0.1774], ["H", "2i", 0.3303, 0.8357, 0.3941], ["H", "2i", 0.3309, 0.8214, 0.6821], ["H", "2i", 0.3483, 0.284, 0.5903], ["H", "2i", 0.3435, 0.3901, 0.3146], ["H", "2i", 0.3701, 0.068, -0.0139], ["H", "2i", 0.3657, 0.6699, -0.001], ["H", "2i", 0.4059, 0.8996, 0.7984], ["H", "2i", 0.4192, 0.7981, 0.0768], ["H", "2i", 0.4366, 0.6253, 0.4433], ["H", "2i", 0.4619, 0.9193, 0.6122], ["H", "2i", 0.4838, 0.4127, 0.8703]], "relaxed_in": "r²SCAN+rVV10", "starting_structure": "a calculated one from the Materials Project"}, "values": {"band_gap_eV": 5.03, "gap_type": "indirect, but nearly direct", "valence_top_at": "zone-boundary point k = (0, 0, 0.5)", "conduction_bottom_at": "Γ", "least_direct_gap_eV": 5.05, "least_direct_gap_at": "Γ", "band_gap_with_spin_orbit_eV": 5.02}, "ground_state": {"method": "r²SCAN+rVV10", "program": "dft", "energy_above_hull_meV_per_atom": 72, "band_gap_eV": 4.28, "magnetic_order": "none"}, "notes_on_the_results": {"notes": ["The gap with spin–orbit coupling is HSE06's, less the 0.01 eV that the coupling takes from the gap in r²SCAN on this structure."]}, "run_times": {"this_property": ["HSE06 single point with band energies (72 atoms, 8 k-points, bands at 5 k-points): 54 s on 32 vCPUs (Intel Xeon).", "r²SCAN single point, 2 runs (72 atoms): 10 s (18 k-points) and 12 s (4×4×4 k-mesh) on 16 vCPUs.", "r²SCAN single point with band energies, 2 runs (72 atoms, 18 k-points): 30 s (bands at 14 k-points) and 48 s (bands at 96 k-points) on 16 vCPUs (Intel Xeon).", "r²SCAN+SOC single point with band energies (72 atoms, 18 k-points, with a search for the band edges over many further k-points): 18 s on 16 vCPUs (AMD EPYC).", "Together these used 60 vCPU-minutes.", "Of these, the runs added for a study of the band edges with spin–orbit coupling (methods run: r²SCAN, r²SCAN+SOC) used 31 vCPU-minutes.", "A calculation may also rest on runs that weren't added for it."]}}